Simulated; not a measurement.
{"reaction": "[TiCl4]2 → 2 TiCl4", "what": "Splitting the dimer of titanium tetrachloride, in the gas", "about": "Each species is calculated as one uncharged molecule in vacuum, in its lowest form found, whatever its form in a real solid, liquid or vapour. Molecules are chosen to fill series, and some have never been made.", "series": ["Splitting the dimer of MCl4, in the gas", "Splitting the dimer of TiZ4, in the gas"], "method": {"program": "The DFT code, in Gaussian basis sets, with all electrons and scalar relativity (X2C).", "structures": "Shapes, conformers and spins were searched with the learned potential OrbMol-v2. The lowest few of each spin were then relaxed in PBE0-D3(BJ), which also gave the harmonic vibrations. That used x2c-TZVPPall on C and H, and the energies' basis on other atoms.", "energies": "Single points on those structures, each with a search for lower electronic states, in x2c-TZVPPall (quadruple zeta from K on) with added diffuse functions, and with no counterpoise correction. Open shells are unrestricted, and so is a singlet where that lowers it. Each species has the spin that is lowest in ωB97M-V, which is the main method. ωB97M(2) is a double hybrid.", "CCSD(T)": "On restricted Hartree–Fock orbitals, in x2c-TZVPPall, plus MP2's change on going to x2c-QZVPPall with added diffuse functions. Hf to Hg instead have cc-pwCVTZ-PP and cc-pwCVQZ-PP, with core potentials. The valence is correlated, with any shells just under it, and the rest is frozen. It isn't extrapolated to a complete basis.", "thermal_terms": "An ideal gas at 1 bar, of rigid rotors with PBE0-D3(BJ)'s unscaled harmonic vibrations. The entropy of modes under about 100 cm⁻¹ is damped by Grimme's formula. Only one conformer counts, so entropies and free energies of floppy molecules are rough. All the methods share these terms, and the spin–orbit shift.", "charges_and_bond_orders": "Intrinsic charges and spin populations come from the DFT code's own form of intrinsic atomic orbitals, and bond orders are Wiberg–Mayer indices in similar orbitals.", "spin_orbit_coupling": "Only degenerate radicals' first-order lowering is counted, from their PBE0 orbitals, or for a free atom from the DFT code's built-in PBE atom."}, "check_against_measurements": "This reaction counts as unchecked, as the check had too few cases like it. On 20 measured enthalpies of splitting dimers (halides of Li, Na, K, Al, Ga, In, Sn and Fe, and Al2Me6), ωB97M-V is off by a mean of 5 kJ/mol (3.1%), and passes the marks that were set beforehand.", "check_of_the_search": "Of 139 random reactions that were searched again, with 2.5 times the effort and other random starts, 0 of 263 species and 2 of 32 saddles came out over 4 kJ/mol lower. The largest fall in a barrier was 41 kJ/mol (13%). The reaction enthalpies moved by a mean of 0.1 kJ/mol (0.04%). That leaves out 1 whose repeat hadn't ended.", "products_less_reactants": {"enthalpy_at_298_K_kJ_per_mol": {"ωB97M-V": 11.5, "PBE0-D3(BJ)": 13.0, "r²SCAN-D4": 8.5, "ωB97M(2)": 11.1, "CCSD(T)": 11.6}, "agreement": "The 5 values agree on its sign. They span 4 kJ/mol, or 39% of ωB97M-V's.", "its_parts_kJ_per_mol": {"ωB97M-V electronic energy": 16.5, "spin–orbit shift": 0.0, "PBE0-D3(BJ) zero-point energy": -1.1, "heating to 298 K": -3.8}, "PBE0-D3(BJ)_entropy_at_298_K_J_per_mol_K": 128, "ωB97M-V_Gibbs_energy_at_1_bar_kJ_per_mol": {"298 K": -27, "500 K": -58, "700 K": -90}, "D3(BJ)_dispersion's_part_of_PBE0's_value_kJ_per_mol": 18.7}, "ceilings_on_the_rate": {"method": "A rough ceiling, as no path was searched: the equilibrium constant, times the rate at which the two products would rejoin if every collision of hard spheres 5 Å across did so, and at most kT/h. A barrier to rejoining, a change of spin or the need to line up makes the real rate lower, perhaps by powers of ten. It's the forward rate alone, in the high-pressure limit, so a small molecule at a reactor's pressure can be far slower, and a surface far faster. The rates aren't checked against measurements, and an error of 10 kJ/mol changes one 8-fold at 300 °C. The methods share their entropies, whose error can be tenfold too, and isn't in the spread.", "200 °C": "In every method it's at the cap that kT/h sets, 10^13.0 per s, so the energies don't limit it.", "300 °C": "In every method it's at the cap that kT/h sets, 10^13.1 per s, so the energies don't limit it.", "400 °C": "In every method it's at the cap that kT/h sets, 10^13.1 per s, so the energies don't limit it."}, "species": [{"species": "[TiCl4]2", "name": "titanium tetrachloride dimer", "formula": "Cl8Ti2", "spin": "singlet", "starts_relaxed": {"by the learned potential": 56, "by DFT, until clearly higher": 4}, "in_PBE0-D3(BJ)": {"bonds_to_the_centre": [{"ligand": "Cl", "count": 8, "distances_Å": {"Ti–Cl": 2.166}, "bond_order": 1.07, "relaxed_force_constant_N_per_m": 263, "ligand's_intrinsic_charge_e": -0.3}], "angles_degrees": {"Cl–Ti–Cl": [109, 110]}, "distance_between_the_centres_Å": 4.888, "bond_order_between_the_centres": 0.0, "centre's_charge_e": {"intrinsic": 1.17, "Bader": 2.07}, "dipole_moment_D": 0.03, "highest_filled_level_eV": -9.57, "orbital_gap_eV": 5.83, "zero_point_energy_kJ_per_mol": 31.6, "entropy_at_298_K_J_per_mol_K": 573, "strongest_harmonic_infrared_bands_[cm⁻¹,km/mol]": [[130, 6], [502, 371], [514, 468]], "atoms_Å": "Ti 0.000 0.000 0.000; Cl 0.202 1.976 -3.419; Cl -0.085 -1.039 1.893; Cl 1.684 -0.746 -5.139; Cl -1.730 -0.888 -4.203; Ti -0.128 0.403 -4.870; Cl -0.683 1.302 -6.756; Cl 1.143 1.820 0.243; Cl 0.956 -1.285 -1.458; Cl -2.011 0.469 -0.640"}}, {"species": "TiCl4", "name": "titanium tetrachloride", "formula": "Cl4Ti", "spin": "singlet", "starts_relaxed": {"by the learned potential": 16, "by DFT, until clearly higher": 3}, "in_PBE0-D3(BJ)": {"bonds_to_the_centre": [{"ligand": "Cl", "count": 4, "distances_Å": {"Ti–Cl": 2.163}, "bond_order": 1.08, "relaxed_force_constant_N_per_m": 269, "ligand's_intrinsic_charge_e": -0.29}], "angles_degrees": {"Cl–Ti–Cl": [109]}, "centre's_charge_e": {"intrinsic": 1.18, "Bader": 2.06}, "dipole_moment_D": 0.0, "highest_filled_level_eV": -9.63, "orbital_gap_eV": 5.93, "zero_point_energy_kJ_per_mol": 15.2, "entropy_at_298_K_J_per_mol_K": 351, "strongest_harmonic_infrared_bands_[cm⁻¹,km/mol]": [[509, 438]], "atoms_Å": "Ti 0.000 0.000 0.000; Cl 1.561 -1.172 -0.932; Cl 0.659 2.050 0.199; Cl -0.437 -0.809 1.957; Cl -1.782 -0.070 -1.223"}}], "notes_on_the_results": {"remarks": ["The lowest dimer found is a loose pair, with no bonded bridge."]}, "run_times": ["search over shapes, conformers and spins, with the learned potential OrbMol-v2, 2 runs (5 to 10 atoms): 17 to 112 s each on 4 vCPUs (AMD EPYC).", "PBE0-D3(BJ) relaxations and vibrations, in the DFT code (10 atoms): 1,213 s on 8 vCPUs (AMD EPYC).", "single points in four functionals, with PBE0's charges and bond orders, in the DFT code (10 atoms): 159 s on 8 vCPUs (AMD EPYC).", "PBE0-D3(BJ) relaxations and vibrations, in the DFT code (5 atoms): 136 s on 4 vCPUs (AMD EPYC).", "single points in four functionals, with PBE0's charges and bond orders, in the DFT code (5 atoms): 36 s on 4 vCPUs (AMD EPYC).", "CCSD(T) in a triple-zeta basis, and MP2 in a quadruple-zeta one, in the DFT code (10 atoms): 798 s on 32 vCPUs (AMD EPYC).", "CCSD(T) in a triple-zeta basis, and MP2 in a quadruple-zeta one, in the DFT code (5 atoms): 25 s on 8 vCPUs (AMD EPYC)."]}